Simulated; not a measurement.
{"formula": "BaSc2F8", "space_group": "C2/m", "property": "electric field gradients and quadrupole couplings", "method": {"name": "r²SCAN", "program": "dft", "known_error": "In our tests on 74 crystals, 83 quadrupole couplings of various elements lay typically 10% from the measured ones, and within 25% four times in five, though small ones can be far off."}, "notes": ["The gradients are for atoms at rest. Vzz is the tensor's principal value of largest size. A coupling is the size of eQVzz/h, for the isotope's tabulated quadrupole moment Q (Stone, IAEA, INDC(NDS)-0833, 2021). A site's number counts its element's sites in the structure's order.", "The remaining notes are on the crystal's structure and ground state.", "The gap of a halide in r²SCAN is typically 25 to 35% too narrow, by our tests."], "caution": "Some of these results are doubtful; see the notes after them.", "values": {"sites": {"Ba": {"Vzz_1e21_V_per_m2": 1.55, "asymmetry": 0.95, "isotope": "137Ba", "quadrupole_coupling_size_MHz": 8.84, "highest_NQR_line_MHz": 5.04}, "Sc": {"Vzz_1e21_V_per_m2": 1.28, "asymmetry": 0.49, "Vzz_axis": "at 57° to its shortest bond (to F)", "isotope": "45Sc", "quadrupole_coupling_size_MHz": 6.81, "highest_NQR_line_MHz": 1.42}, "F1": {"Vzz_1e21_V_per_m2": 6.82, "asymmetry": 0.11}, "F2": {"Vzz_1e21_V_per_m2": -6.11, "asymmetry": 0.81}, "F3": {"Vzz_1e21_V_per_m2": 3.58, "asymmetry": 0.6}}}, "structure": {"cell": {"a": 6.61, "b": 10.093, "c": 4.097, "beta": 98.14}, "sites": [["Ba", "2a", 0, 0, 0], ["Sc", "4h", 0, 0.3265, 0.5], ["F", "4g", 0, 0.2697, 0], ["F", "4i", 0.4043, 0, 0.2348], ["F", "8j", 0.1893, 0.1429, 0.5566]], "relaxed_in": "r²SCAN", "starting_structure": "a calculated one from the Alexandria database"}, "ground_state": {"method": "r²SCAN", "program": "dft", "energy_above_hull_meV_per_atom": 16, "magnetic_order": "none"}, "notes_on_the_results": {"notes": ["Where the asymmetry is near 1, Vzz's sign and axis say little."]}, "run_times": {"this_property": ["r²SCAN single point with electric field gradients (11 atoms, 288 k-points): 15 s on 4 vCPUs (AMD EPYC)."]}}